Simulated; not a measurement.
{"formula": "Cs2Cd3Te4", "space_group": "Ibam", "property": "the band gap as a Kohn–Sham gap plus an explicit derivative discontinuity", "method": {"name": "the GLLB-SC potential, starting from the crystal as relaxed in r²SCAN+rVV10", "program": "GPAW 26.7.0", "run_in": "GLLB-SC", "in_general": "Kuisma and colleagues' potential (2010) models exact exchange, and jumps when an electron is added. It runs self-consistently on the ground state's structure, in any antiferromagnetic order, without spin–orbit coupling. Against measured gaps (Tran and Blaha's list, 2017), at measured cells, ours err by 0.35 eV without bias for 29 common s–p semiconductors. They average 0.8 eV too high for 19 wide-gap insulators, and 0.9 too low for four copper(I) compounds. GPAW gives the levels and the discontinuity, and our own scripts find the band edges. Any check in JDFTx uses pseudopotentials from an atomic solver of our own, since it can't read GPAW's files."}, "structure": {"cell": {"a": 6.716, "b": 13.124, "c": 15.493}, "sites": [["Cs", "8j", 0.2309, 0.3779, 0], ["Cd", "4a", 0, 0, 0.25], ["Cd", "8g", 0, 0.2719, 0.25], ["Te", "16k", 0.2267, 0.8699, 0.3595]], "relaxed_in": "r²SCAN+rVV10", "starting_structure": "a measured one from the Crystallography Open Database"}, "values": {"band_gap_in_GLLB-SC_in_eV": 3.06, "excess_of_the_least_direct_gap_over_the_band_gap_in_GLLB-SC_in_eV": 0.03}, "notes_on_the_results": {"notes": ["Band gap in GLLB-SC, by GPAW, on the structure that r²SCAN+rVV10 gave: 3.06 eV, indirect, from Γ to the zone-boundary point k = (0, 0, 1). The least direct gap is 3.09 eV, at Γ. Here k is in the reciprocal axes of the conventional cell.", "The Kohn–Sham levels lie 2.12 eV apart, and the derivative discontinuity raises the empty ones by 0.94 eV.", "Band gap in r²SCAN+rVV10 itself, by our DFT code in the ground state: 2.17 eV, direct, at Γ."]}, "run_times": {"this_calculation": ["GPAW, GLLB-SC ground state and band-edge search (18 atoms, 24 k-points): 15 min on 16 vCPUs (AMD EPYC)."]}}